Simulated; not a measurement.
{"fragment": "Sc(cyclo[CCHCHCHCH])(Me-amd)Cp", "formula": "ScC14H18N2", "abbreviations": {"Me-amd": "N,N'-dimethylacetamidinate, C4H9N2", "Cp": "cyclopentadienyl, C5H5"}, "face": "Al₃Sc(111)", "about": "Part of a network of reactions for the thermal atomic layer deposition of Al3Sc on itself. The slab was cut from the crystal at rev-vdW-DF2's lattice (a = 4.094 Å), and is 7.3 Å thick, with its lowest 50% of atoms held and Al and Sc outermost. In rev-vdW-DF2 it had the lowest surface energy of 9 endings of 5 low-index faces that aren't polar, each in its smallest cell, at chemical potentials midway between those of the film's equilibria with its two neighbouring solids. In rev-vdW-DF2's tests of this slab with Cl, CO and an adatom, a finer k-mesh than the energies' moved an energy of adsorption by up to 0.03 eV (2.3%), a wider cell (where the site was the same) by 0.04 eV (2.8%), and more held layers by 0.11 eV (7.6%), where the percentages are of those energies' mean size.", "method": "Plane-wave PAW DFT. rev-vdW-DF2 made the structures and vibrations, from starts that learned potentials proposed, and r²SCAN+rVV10, optB88-vdW and RPBE are single points on those structures. optB88-vdW is close kin to rev-vdW-DF2, so their agreement shows little, and RPBE has no dispersion, so it binds large fragments too weakly. A star marks what is adsorbed. Each fragment is alone in its cell on a clean face, where a film that grows is crowded and rough. Energies are electronic, with no zero-point energy unless they say so. The slab is Al84Sc28, with its lowest 56 atoms held, in a cell of 2.03 nm² by 27.5 Å, with a dipole correction. Its k-mesh is 2×2 shifted for structures and 2×2 shifted for energies, which are extrapolated from a Gaussian smearing of 0.2 eV. Each energy had a search for lower electronic states. rev-vdW-DF2's also tested for a magnet, and the other methods have spin only where it found one. Free molecules and solids were relaxed in rev-vdW-DF2 too, in cells and meshes of their own, and each method has one cutoff for them and the slab. Atoms count as bonded within 1.22 times the sum of their covalent radii plus 0.1 Å, and hollows of different stacking aren't told apart. Wavenumbers are with the slab held still, so by the reduced mass the stretch of a bond to one of its atoms is too low, by up to about half where that atom is much the lighter.", "search": "The learned potential PET-MAD relaxed 112 starts, which were made by docking it at random sites. It then tried 96 changes to the lowest. Another learned potential relaxed 144 more starts. DFT relaxed 4 of the proposed structures.", "known_errors": ["Against 9 binding energies of H, O and small molecules on Ru, Rh and Ir, derived from measurements, the mean absolute error was 0.33 eV (29% of the mean size) in rev-vdW-DF2, 0.49 (43%) in r²SCAN+rVV10, 0.33 (29%) in optB88-vdW and 0.29 (25%) in RPBE. In rev-vdW-DF2, all of them were too strong. RPBE's error is mostly that of NH₃ and two alkanes, which it binds too weakly or not at all. In rev-vdW-DF2, 7 differences between them of over 0.2 eV (0.61 on average) were 25% off, and 100% had the right sign. So rev-vdW-DF2 missed our pass mark (0.2 eV and 25%, with differences under 50% off and 85% right in sign). Trends between faces are barely tested. No measured case had a halogen, a precursor or a large ligand, or was on Mo or a compound.", "In all 26 whole reactions that were checked against tabulated enthalpies (of metal halides, carbonyls and RuO₄), all four methods put the way from the gaseous precursor to the film too far uphill, by a mean 1.6 to 1.9 eV a molecule (47% to 57% of the mean size). Their spread doesn't show this error, and how it's shared among the steps is unknown.", "A random 75 early fragments were searched again, about three times as hard and from another seed. In rev-vdW-DF2 that found a state over 0.1 eV lower (3% of a mean formation energy) in 6 of them, by at most 0.8 eV. The larger ones among them had had about 50 to 65 starts on PET-MAD, where later ones have 112."], "first_starts_that_became_something_else_on_PET-MAD": {"Sc([CH]1[CH][CH][C]([CH]2[CH][CH][CH][CH]2)[CH]1)(Me-amd)*": 11, "Sc(cyclo[C(N(C(CH3)(NCH3))(CH3))CHCHCHCH])(Cp)*": 3, "Sc(cyclo[C(C(CH3)(NCH3)2)CHCHCHCH])(Cp)*": 2, "Sc(CH3NC(CH3)NCH2)Cp2*": 2, "others": 5}, "formation_energy_eV": {"reaction": "Sc(solid) + 14 CH4(g) + 2 NH3(g) → Sc(cyclo[CCHCHCHCH])(Me-amd)(Cp)* + 22 H2(g)", "rev-vdW-DF2": 10.51, "r²SCAN+rVV10": 12.32, "optB88-vdW": 10.16, "RPBE": 15.39, "range": "5.23 eV, 43% of their mean size (2.16 eV without RPBE)", "signs": "agree"}, "in_rev-vdW-DF2": {"bonded": "Sc to 2 Al and 1 Sc; N to 1 Sc; C to 1 Al and 1 Sc; C to 1 Sc (×4)", "bonds_to_the_slab_Å": {"Sc1–Al(s)": [2.97, 3.31], "Sc1–Sc(s)": [3.36], "N12–Sc(s)": [2.38], "C27–Al(s)": [2.12], "C27–Sc(s)": [2.46], "C28–Sc(s)": [2.51], "C30–Sc(s)": [2.56], "C32–Sc(s)": [2.53], "C34–Sc(s)": [2.45]}, "own_bonds_Å": {"Sc1–N6": 2.19, "C2–N6": 1.45, "Sc1–C7": 2.61, "N6–C7": 1.32, "C7–C8": 1.5, "Sc1–N12": 2.27, "C7–N12": 1.38, "N12–C13": 1.47, "Sc1–C17": 2.5, "Sc1–C19": 2.49, "C17–C19": 1.42, "Sc1–C21": 2.49, "C19–C21": 1.42, "Sc1–C23": 2.49, "C21–C23": 1.42, "Sc1–C25": 2.49, "C17–C25": 1.42, "C23–C25": 1.42, "Sc1–C27": 2.41, "C27–C28": 1.45, "C28–C30": 1.42, "C30–C32": 1.42, "C27–C34": 1.46, "C32–C34": 1.42}, "bader_charge_e": -1.05, "bader_charges_e": {"Sc1": 1.71, "C2": 0.34, "N6": -1.22, "C7": 0.96, "C8": -0.0, "N12": -1.22, "C13": 0.3, "C17": -0.14, "C19": -0.15, "C21": -0.14, "C23": -0.16, "C25": -0.16, "C27": -0.86, "C28": -0.21, "C30": -0.13, "C32": -0.15, "C34": -0.25}, "work_function_eV": {"clean": 4.43, "with_it": 3.71}, "d_band_centre_of_the_bonded_atoms_when_clean_eV": 1.96, "largest_move_of_a_slab_atom_Å": 0.27, "wavenumbers_cm-1": "30 51 56 58 75 78 84 100 114 122 131 136 162 165 193 208 220 231 238 268 275 280 296 308 334 356 359 371 514 541 588 593 605 606 613 762 770 772 774 785 793 807 819 832 835 862 865 870 871 939 973 996 1004 1008 1015 1021 1043 1048 1054 1074 1080 1085 1101 1121 1126 1130 1145 1247 1253 1305 1311 1342 1359 1360 1375 1385 1389 1396 1406 1419 1427 1428 1432 1434 1444 1452 1529 2871 2891 2934 2939 2949 2990 3004 3018 3045 3053 3068 3111 3115 3119 3126 3129 3143 3149", "poses_and_their_eV_above_it_on_the_structures_mesh": [["Sc to 2 Al and 1 Sc; N to 1 Sc; C to 1 Al and 1 Sc; C to 1 Sc (×4)", 0.0], ["Sc to 2 Al and 1 Sc; N to 1 Sc; N to 1 Al; C to 1 Al and 1 Sc; C to 1 Sc (×4)", 0.07]], "structure_Å": "Sc1 0.00 0.00 2.76; C2 2.18 2.46 3.77; H3 1.96 2.91 4.75; H4 2.92 1.66 3.92; H5 2.65 3.24 3.14; N6 1.01 1.91 3.13; C7 -0.12 2.59 3.05; C8 -0.30 3.95 3.67; H9 -1.15 4.48 3.22; H10 0.60 4.55 3.52; H11 -0.47 3.86 4.75; N12 -1.14 1.93 2.41; C13 -2.49 2.28 2.89; H14 -3.19 1.50 2.58; H15 -2.53 2.36 3.99; H16 -2.85 3.24 2.47; C17 -1.25 -0.04 4.92; H18 -1.76 0.85 5.27; C19 0.09 -0.41 5.21; H20 0.79 0.17 5.81; C21 0.35 -1.65 4.59; H22 1.29 -2.20 4.62; C23 -0.83 -2.05 3.90; H24 -0.96 -2.96 3.32; C25 -1.82 -1.05 4.10; H26 -2.83 -1.07 3.69; C27 1.90 -1.09 1.77; C28 3.25 -0.67 2.12; H29 3.58 0.37 2.19; C30 4.02 -1.78 2.54; H31 5.05 -1.75 2.88; C32 3.20 -2.93 2.47; H33 3.48 -3.93 2.79; C34 1.92 -2.52 2.02; H35 1.03 -3.16 2.09; Sc(s) -1.02 1.69 0.05; Al(s) -1.54 -1.18 0.08; Al(s) 1.11 -0.20 0.01; Sc(s) 3.37 -2.12 0.08"}, "notes_on_the_results": {"doubts": ["It has a ring that lies on the slab, and holds its Sc by only one carbon, so it's well on the way to splitting."]}, "run_times": ["a search for a fragment's poses with the learned potential PET-MAD (147 atoms): 1,892 s on 16 vCPUs (AMD EPYC).", "relaxations with a learned potential, and not DFT (147 atoms): 143 s on one shared H100.", "rev-vdW-DF2 relaxation of a slab, 5 runs (112 to 147 atoms): 53 to 1,210 s each on 16 vCPUs (AMD EPYC, Intel Xeon).", "rev-vdW-DF2 single point on a slab, with a search for lower electronic states, 3 runs (112 to 147 atoms): 47 to 405 s each on 16 vCPUs (AMD EPYC, Intel Xeon).", "r²SCAN+rVV10 single point on a slab, with a search for lower electronic states, 2 runs (112 to 147 atoms): 130 to 153 s each on 16 vCPUs (AMD EPYC).", "optB88-vdW single point on a slab, with a search for lower electronic states, 2 runs (112 to 147 atoms): 37 to 65 s each on 16 vCPUs (AMD EPYC).", "RPBE single point on a slab, with a search for lower electronic states, 2 runs (112 to 147 atoms): 33 to 37 s each on 16 vCPUs (AMD EPYC).", "rev-vdW-DF2 force constants of an adsorbate by finite differences in the DFT code, 6 runs (147 atoms): 857 to 1,084 s each on 16 vCPUs (AMD EPYC)."]}